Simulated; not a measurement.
{"formula": "CrPd15Zn4", "space_group": "P4/mmm", "property": "magnetic ground state among collinear orders", "method": {"name": "r²SCAN", "program": "dft", "known_error": "On metals of V to Ni other than oxides and halides in our tests, it told rightly whether a magnet has a net moment or is an antiferromagnet in 82 of 96, made strong magnets' net moments 14% too large on average, and gave moments to 13 of 22 that have no magnetic order. Its competing phases and elements may have used any of our builds. Put on one zero, their energies agreed within 0.13 meV per atom in nine of ten, but about one magnetic run in fifty ended in another state."}, "notes": ["The moments are spins alone, and a site's is that within a sphere whose radius is about 0.4 of its atom's shortest bond.", "r²SCAN puts the magnetic metals Cr, Fe and Co too low in energy beside many of their compounds, so one that has been made can seem unstable, most of all where that element is among its competing phases.", "Plain r²SCAN's moments in the antiferromagnetic metals that we tested were about right where the measured ones are large, but 1 to 2 μB too high where those are about 2 μB or less. Plain r²SCAN also gives moments, small or large, to many metals that have no magnetic order."], "caution": "Some of these results are doubtful; see the notes after them.", "structure": {"cell": {"a": 3.872, "c": 19.421}, "sites": [["Cr", "1a", 0, 0, 0], ["Pd", "1c", 0.5, 0.5, 0], ["Pd", "2e", 0, 0.5, 0.5], ["Pd", "2h", 0.5, 0.5, 0.2001], ["Pd", "2h", 0.5, 0.5, 0.4003], ["Pd", "4i", 0, 0.5, 0.1005], ["Pd", "4i", 0, 0.5, 0.3006], ["Zn", "2g", 0, 0, 0.2018], ["Zn", "2g", 0, 0, 0.4001]], "relaxed_in": "r²SCAN", "starting_structure": "a calculated one from the Alexandria database"}, "values": {"magnetic_order": "antiferromagnetic", "kind_of_order_is_decided_in_this_method": true, "net_moment_μB_per_formula_unit": 0.0, "site_moments_μB": {"Cr": [3.35, -3.35]}, "list_of_orders": [{"order": "the ground state's order (spins opposed in all of the Cr–Cr pairs at 3.87 Å and none at 19.42 Å)", "energy_meV_per_magnetic_atom": -135}, {"order": "spins opposed in all of the Cr–Cr pairs at 3.87 Å and all at 19.42 Å", "energy_meV_per_magnetic_atom": -132}, {"order": "spins opposed in half of the Cr–Cr pairs at 3.87 Å and none at 19.42 Å", "energy_meV_per_magnetic_atom": -58}, {"order": "spins opposed in half of the Cr–Cr pairs at 3.87 Å and all at 19.42 Å", "energy_meV_per_magnetic_atom": -56}, {"order": "parallel spins", "energy_meV_per_magnetic_atom": 0}]}, "ground_state": {"method": "r²SCAN", "program": "dft", "energy_above_hull_meV_per_atom": 35}, "notes_on_the_results": {"notes": ["By their coarse meshes of k-points, the list's energies can be several meV off.", "Spins are opposed in all of the Cr–Cr pairs at 3.87 Å and in none at 5.48 Å. The spins form alternating (110) layers, 2.7 Å apart.", "This is the lowest state found from six collinear starts. The list's distances and energies, per Cr, are from rougher runs with fewer k-points, on the structure relaxed from parallel spins. With the full k-points, and relaxed only where that promised a gain, this state lies 139 meV per Cr below parallel spins. Relaxing this order promised next to no gain, so its structure is the one to which the parallel start relaxed. The list leaves out further states, from −12.8 up."]}}